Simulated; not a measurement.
{"formula": "Al(OH)2Cl·2H2O", "space_group": "C2/c", "property": "phonon spectrum", "method": {"name": "harmonic phonons by finite displacements in r²SCAN+rVV10", "program": "The DFT code for the forces and phonopy 4.13 for the interpolation, with our own scripts for the force constants and sums", "known_error": "In our tests of r²SCAN on insulators without moments, the highest optical frequency at Γ, without any longitudinal shift, was typically 1.3% from the measured one (91 crystals) and the entropy at 298 K 1.2% (62), with nine in ten within about 6 and 4%, but one soft polar mode was 30% too low."}, "notes": ["The force constants are from frozen waves at 6 distinct wavevectors, on a superlattice that is at least 10 Å across.", "The LO–TO splitting is from Born charges and ε∞ found by perturbation theory with r²SCAN.", "The optical frequencies at Γ are without the shift of the longitudinal modes.", "The sums over the modes are given whether or not the crystal survives to each temperature, and leave out anharmonicity and thermal expansion.", "An instability between the calculated wavevectors could be missed, as could a weak one to a uniform strain.", "The Debye temperature is that of a Debye spectrum with the same mean frequency, and can lie far from the usual one, which rests on the sound waves.", "Wavevectors q are in the reciprocal axes of the conventional cell. After ≡ comes the shortest equivalent one.", "The remaining notes are on the crystal's structure and ground state.", "The gap in r²SCAN+rVV10 is typically 20 to 30% too narrow, by our tests."], "caution": "Some of these results are doubtful; see the notes after them.", "values": {"has_imaginary_modes": null, "highest_frequency_cm-1": 3758, "optical_frequencies_at_gamma_cm-1": [12, 99, 106, 117, 126, 129, 137, 181, 194, 201, 210, 228, 231, 232, 265, 277, 290, 315, 317, 331, 381, 391, 392, 416, 423, 432, 432, 435, 463, 503, 504, 505, 527, 535, 559, 564, 571, 595, 626, 634, 646, 668, 690, 705, 720, 728, 756, 773, 794, 937, 948, 956, 973, 1636, 1654, 1655, 1667, 3427, 3434, 3450, 3456, 3484, 3489, 3523, 3547, 3712, 3720, 3743, 3746], "highest_longitudinal_frequency_at_gamma_cm-1": 3757, "frequencies_at_zone_boundary_cm-1": {"q = (1/2, 1/2, 0)": [24, 56, 71, 96, 98, 105, 116, 128, 140, 156, 162, 186, 201, 203, 214, 227, 234, 270, 279, 296, 318, 326, 335, 372, 392, 394, 404, 426, 429, 437, 452, 472, 493, 508, 511, 529, 532, 552, 572, 574, 596, 633, 637, 666, 678, 704, 706, 720, 730, 747, 754, 802, 930, 953, 962, 968, 1648, 1652, 1662, 1664, 3431, 3432, 3454, 3457, 3496, 3506, 3536, 3545, 3716, 3734, 3747, 3749], "q = (1, 0, 0) ≡ (0, 1, 0)": [34, 64, 68, 85, 87, 90, 103, 113, 128, 152, 187, 194, 204, 208, 213, 230, 234, 272, 279, 287, 320, 333, 340, 369, 389, 402, 406, 424, 437, 443, 443, 471, 494, 509, 517, 519, 557, 562, 569, 583, 618, 631, 635, 637, 675, 704, 709, 724, 738, 761, 773, 788, 934, 949, 950, 985, 1637, 1654, 1659, 1669, 3427, 3435, 3450, 3482, 3484, 3489, 3522, 3564, 3712, 3720, 3747, 3753], "q = (1, 0, 1/2)": [58, 58, 64, 64, 100, 100, 122, 122, 157, 157, 181, 181, 217, 217, 233, 233, 246, 246, 288, 288, 298, 298, 350, 350, 424, 424, 432, 432, 441, 441, 451, 451, 483, 483, 530, 530, 542, 542, 578, 578, 613, 613, 638, 638, 678, 678, 715, 715, 737, 737, 780, 780, 954, 954, 973, 973, 1643, 1643, 1667, 1667, 3437, 3437, 3456, 3456, 3486, 3486, 3541, 3541, 3720, 3720, 3741, 3741], "q = (1/2, 1/2, 1/2)": [70, 82, 87, 94, 106, 108, 129, 132, 144, 150, 167, 178, 208, 224, 226, 226, 244, 253, 283, 286, 302, 303, 349, 350, 424, 424, 434, 437, 442, 446, 453, 463, 464, 494, 500, 531, 547, 550, 574, 577, 611, 613, 634, 650, 668, 699, 703, 704, 735, 746, 763, 787, 947, 951, 977, 979, 1646, 1654, 1662, 1667, 3435, 3443, 3450, 3453, 3489, 3501, 3521, 3549, 3717, 3718, 3742, 3742], "q = (0, 0, 1/2)": [74, 74, 93, 93, 99, 99, 112, 112, 157, 157, 174, 174, 210, 210, 230, 230, 252, 252, 285, 285, 304, 304, 348, 348, 416, 416, 422, 422, 439, 439, 454, 454, 490, 490, 522, 522, 552, 552, 580, 580, 614, 614, 643, 643, 673, 673, 712, 712, 746, 746, 764, 764, 954, 954, 974, 974, 1644, 1644, 1669, 1669, 3438, 3438, 3456, 3456, 3486, 3486, 3540, 3540, 3720, 3720, 3742, 3742]}, "dispersion_cm-1": {"(ζ, 0, 0)": {"ζ = 0": [0, 0, 0, 12, 99, 106, 117, 127, 129, 137, 194, 201, 209, 210, 231, 232, 236, 265, 277, 290, 315, 324, 331, 381, 391, 392, 416, 423, 432, 433, 435, 463, 503, 504, 505, 527, 535, 564, 571, 573, 595, 634, 641, 668, 668, 690, 705, 720, 728, 756, 773, 803, 937, 948, 956, 973, 1643, 1655, 1655, 1667, 3430, 3434, 3450, 3456, 3489, 3523, 3530, 3547, 3712, 3743, 3746, 3754], "ζ = 1/2*": [47, 50, 73, 75, 100, 112, 115, 131, 145, 149, 166, 185, 202, 202, 213, 231, 231, 270, 279, 296, 319, 323, 335, 372, 392, 393, 405, 427, 436, 438, 438, 478, 490, 506, 520, 521, 541, 547, 571, 575, 597, 632, 636, 667, 677, 699, 710, 719, 731, 747, 754, 802, 931, 953, 960, 969, 1648, 1651, 1662, 1663, 3429, 3434, 3453, 3458, 3496, 3506, 3536, 3546, 3716, 3737, 3740, 3754], "ζ = 1": [34, 64, 68, 85, 87, 90, 103, 113, 128, 152, 187, 194, 204, 208, 213, 230, 234, 272, 279, 287, 320, 333, 340, 369, 389, 402, 406, 424, 437, 443, 443, 471, 494, 509, 517, 519, 557, 562, 569, 583, 618, 631, 635, 637, 675, 704, 709, 724, 738, 761, 773, 788, 934, 949, 950, 985, 1637, 1654, 1659, 1669, 3427, 3435, 3450, 3482, 3484, 3489, 3522, 3564, 3712, 3720, 3747, 3753]}, "(0, ζ, 0)": {"ζ = 0": [0, 0, 0, 12, 99, 106, 122, 126, 129, 137, 181, 201, 202, 210, 228, 231, 232, 265, 277, 296, 317, 331, 340, 381, 391, 392, 415, 423, 433, 434, 435, 487, 503, 504, 505, 527, 555, 559, 564, 571, 626, 634, 646, 654, 668, 701, 705, 720, 728, 756, 775, 794, 937, 948, 956, 984, 1636, 1655, 1660, 1667, 3427, 3434, 3450, 3482, 3484, 3489, 3523, 3562, 3712, 3720, 3746, 3752], "ζ = 1/2*": [23, 35, 44, 56, 100, 101, 114, 120, 124, 145, 186, 198, 203, 205, 223, 231, 233, 269, 277, 292, 318, 331, 340, 374, 388, 401, 408, 423, 436, 437, 441, 479, 495, 507, 513, 523, 556, 560, 571, 572, 621, 633, 641, 645, 671, 705, 705, 726, 728, 758, 774, 792, 935, 947, 954, 984, 1637, 1654, 1660, 1668, 3426, 3435, 3450, 3482, 3484, 3489, 3522, 3563, 3712, 3720, 3746, 3753], "ζ = 1": [34, 64, 68, 85, 87, 90, 103, 113, 128, 152, 187, 194, 204, 208, 213, 230, 234, 272, 279, 287, 320, 333, 340, 369, 389, 402, 406, 424, 437, 443, 443, 471, 494, 509, 517, 519, 557, 562, 569, 583, 618, 631, 635, 637, 675, 704, 709, 724, 738, 761, 773, 788, 934, 949, 950, 985, 1637, 1654, 1659, 1669, 3427, 3435, 3450, 3482, 3484, 3489, 3522, 3564, 3712, 3720, 3747, 3753]}, "(0, 0, ζ)": {"ζ = 0": [0, 0, 0, 12, 99, 106, 117, 129, 137, 141, 184, 194, 201, 210, 229, 231, 232, 265, 277, 290, 315, 320, 331, 381, 391, 392, 419, 423, 432, 433, 435, 463, 503, 505, 507, 527, 535, 559, 564, 571, 595, 634, 639, 668, 690, 705, 708, 720, 728, 756, 773, 795, 937, 956, 973, 977, 1639, 1655, 1655, 1667, 3434, 3450, 3456, 3456, 3487, 3489, 3523, 3547, 3712, 3743, 3745, 3746], "ζ = 1/4*": [46, 52, 63, 81, 95, 106, 121, 125, 150, 153, 181, 183, 207, 216, 218, 219, 237, 258, 260, 296, 309, 317, 344, 372, 395, 407, 416, 425, 438, 441, 447, 462, 473, 489, 526, 537, 542, 557, 569, 577, 599, 633, 638, 643, 687, 703, 707, 717, 733, 749, 774, 776, 943, 960, 969, 976, 1641, 1647, 1664, 1668, 3431, 3446, 3457, 3458, 3486, 3488, 3530, 3546, 3715, 3733, 3741, 3747], "ζ = 1/2": [74, 74, 93, 93, 99, 99, 112, 112, 157, 157, 174, 174, 210, 210, 230, 230, 252, 252, 285, 285, 304, 304, 348, 348, 416, 416, 422, 422, 439, 439, 454, 454, 490, 490, 522, 522, 552, 552, 580, 580, 614, 614, 643, 643, 673, 673, 712, 712, 746, 746, 764, 764, 954, 954, 974, 974, 1644, 1644, 1669, 1669, 3438, 3438, 3456, 3456, 3486, 3486, 3540, 3540, 3720, 3720, 3742, 3742]}}, "density_of_states": {"bin_width_cm-1": 200, "percent_of_modes": [17, 18, 21, 16, 6, 0, 0, 0, 6, 0, 0, 0, 0, 0, 0, 0, 0, 11, 6]}, "mean_frequency_cm-1": 1027, "mean_frequency_by_element_cm-1": {"Al": 431, "O": 471, "H": 1647, "Cl": 125}, "debye_temperature_of_the_mean_frequency_K": 1970, "widest_gap_cm-1": 1757, "branch_groups": [{"branches": 24, "range_cm-1": [0, 381], "kinetic_energy_percent": {"O": 57, "Cl": 25, "Al": 11}}, {"branches": 28, "range_cm-1": [388, 806], "kinetic_energy_percent": {"H": 56, "O": 32, "Al": 12}}, {"branches": 4, "range_cm-1": [930, 986], "kinetic_energy_percent": {"H": 85, "O": 13}}, {"branches": 4, "range_cm-1": [1636, 1669], "kinetic_energy_percent": {"H": 93}}, {"branches": 8, "range_cm-1": [3426, 3564], "kinetic_energy_percent": {"H": 94}}, {"branches": 4, "range_cm-1": [3712, 3758], "kinetic_energy_percent": {"H": 94}}], "zero_point_energy_meV_per_atom": 191.0, "vibrational_free_energy_meV_per_atom": {"50 K": 191, "100 K": 190, "200 K": 183, "298 K": 172, "600 K": 113, "1000 K": -9}, "vibrational_entropy_J_per_K_mol_atoms": {"50 K": 1.1, "100 K": 3.5, "200 K": 8.5, "298 K": 13.2, "600 K": 24.2, "1000 K": 33.9}, "isochoric_heat_capacity_J_per_K_mol_atoms": {"50 K": 2.1, "100 K": 5.0, "200 K": 10.0, "298 K": 13.3, "600 K": 17.8, "1000 K": 20.1}, "isochoric_specific_heat_at_298_K_J_per_g_K": 1.21, "mean_on_site_force_constant_N_per_m": {"Al": 373, "O": 540, "H": 269, "Cl": 42}, "rms_displacement_along_one_axis_at_298_K_Å": null, "rms_displacement_along_one_axis_at_0_K_Å": null, "rms_displacement_by_axis_at_298_K_Å": null}, "structure": {"cell": {"a": 8.731, "b": 13.146, "c": 5.123, "beta": 124.44}, "sites": [["Al", "4e", 0, 0.0506, 0.25], ["O", "8f", 0.1399, 0.0399, 0.6851], ["O", "8f", 0.1503, 0.1642, 0.2705], ["H", "8f", 0.0906, 0.2166, 0.1055], ["H", "8f", 0.2492, 0.0769, 0.8429], ["H", "8f", 0.268, 0.1502, 0.2961], ["Cl", "4e", 0, 0.6648, 0.25]], "relaxed_in": "r²SCAN+rVV10", "starting_structure": "a measured one from the Crystallography Open Database"}, "ground_state": {"method": "r²SCAN+rVV10", "program": "dft", "energy_above_hull_meV_per_atom": 8, "magnetic_order": "none"}, "notes_on_the_results": {"notes": ["No mode is imaginary at the wavevectors that were calculated. Between them the interpolation dips to 4i cm⁻¹ in a few modes, which is probably its own error.", "The mode of 12 cm⁻¹ at Γ is within the calculation's noise of zero, and so might be imaginary.", "The zone's boundary is listed only where a wave doubles the cell. The softest mode there has 51% of its kinetic energy on O, 24% on Cl and 21% on Al.", "The displacements are unsettled and may be far off, and the sums at 50 to 200 K are less sure than the rest, since they rest on the longest waves, which the interpolation makes too soft.", "The dispersion's lines are in the reciprocal axes of the conventional cell, and run from Γ up to the wave that doubles the primitive cell. A point with * is interpolated, which is least sure for the lowest branches, and can make a real mode imaginary. At ζ = 0 the longitudinal modes have their shift for that direction. Here the interpolation may well make the lowest modes too soft."]}, "run_times": {"this_property": ["r²SCAN+rVV10 single point, 168 runs: from 4 s (24 atoms, 64 k-points) to 40 s (48 atoms, 32 k-points) on 16 vCPUs, summing to 31 min.", "r²SCAN DFPT permittivity and Born charges with their ground state (24 atoms, 45 k-points, further k-points of its own for the field's response): 12 s on 16 vCPUs (AMD EPYC).", "phonopy, phonon spectrum and thermal properties from given force constants (24 atoms): 57 s on 4 vCPUs (Intel Xeon).", "phonopy, phonon density of states from given force constants (24 atoms): 20 s on 4 vCPUs (Intel Xeon).", "phonopy, phonon dispersion from given force constants (24 atoms): 2 s on 4 vCPUs (Intel Xeon).", "Together these used 8.5 vCPU-hours."]}}